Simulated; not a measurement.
{"formula": "C22H34Cu2I2O4S4", "space_group": "C2/m", "property": "point defect", "of": {"defect": "H vacancy", "site": ["H", "8j", 0.1932, 0.1954, 0.0208]}, "method": {"name": "r²SCAN+rVV10 supercell at one k-point, searched from several starting structures in PBEsol, corrected for its size, and set against HSE06's band edges", "program": "VASP 6.6.1, with our DFT code for the band edges and the permittivity, our DFT code for the search for higher spins, and pydefect 0.10.1 for the correction"}, "notes": ["The remaining notes are on the crystal's structure and ground state.", "r²SCAN binds monovalent Cu in halides too weakly against divalent Cu and the metal, by 0.3 to 0.5 eV for each Cu atom in our tests against measurement. So it makes the real CuCl, CuBr and CuI unstable, and halides with less Cu too stable.", "r²SCAN+rVV10 puts Cu's and Ag's filled d levels too high, so such a compound's gap is typically 0.6 to 1.1 eV too narrow, and can close."], "caution": "Some of these results are doubtful; see the notes after them.", "values": {"host_band_gap_eV": 3.59, "stable_charges": null, "transition_levels": [{"charges": "+1/0", "above_valence_band_eV": null, "below_conduction_band_eV": null}, {"charges": "0/-1", "above_valence_band_eV": 3.24, "below_conduction_band_eV": 0.35}], "formation_energy_with_fermi_level_at_valence_band_top_eV": {"+1": null, "0": 1.54, "-1": 4.78}, "formation_energy_with_fermi_level_in_mid_gap_eV": 1.54, "growth_for_these_energies": {"chemical_potentials_from_elements_at_0_K_eV": {"H": -0.32}, "in_equilibrium_with": ["the phases into which the crystal would decompose, in its place", "elemental C", "solid CH₄ from the Materials Project"]}, "unpaired_electrons": {"+1": null, "0": 1, "-1": 0}, "capture_of_a_carrier": {"charge_before": -1, "captures": "hole", "zero_phonon_line_eV": 3.24, "relaxation_energy_eV": 0.86, "mean_phonon_energy_meV": 116, "huang_rhys_factor": 7.4, "classical_barrier_to_nonradiative_capture_eV": 1.65, "emission_peak_if_radiative_eV": 2.38, "emission_width_at_300_K_eV": 0.75}}, "structure": {"cell": {"a": 8.159, "b": 18.673, "c": 9.286, "beta": 106.4}, "sites": [["Cu", "4i", 0.1692, 0, 0.5552], ["H", "4g", 0, 0.3685, 0], ["H", "8j", 0.0825, 0.1491, 0.1324], ["H", "8j", 0.0846, 0.3668, 0.7806], ["H", "8j", 0.102, 0.4439, 0.6772], ["H", "8j", 0.0769, 0.1559, 0.627], ["H", "8j", 0.1932, 0.1954, 0.0208], ["H", "8j", 0.2156, 0.2389, 0.3716], ["H", "8j", 0.159, 0.2628, 0.7567], ["H", "8j", 0.2095, 0.1305, 0.8027], ["C", "4g", 0, 0.4267, 0], ["C", "8j", 0.01, 0.4624, 0.8708], ["C", "8j", 0.0252, 0.418, 0.7414], ["C", "8j", 0.0806, 0.1972, 0.0637], ["C", "8j", 0.2361, 0.265, 0.272], ["C", "8j", 0.2087, 0.1578, 0.6984], ["O", "8j", 0.086, 0.2608, 0.1493], ["S", "8j", 0.1765, 0.3974, 0.4017], ["I", "4i", 0.0266, 0, 0.2598]], "relaxed_in": "r²SCAN+rVV10", "starting_structure": "a measured one from the Crystallography Open Database"}, "ground_state": {"method": "r²SCAN+rVV10", "program": "our DFT code", "energy_above_hull_meV_per_atom": 147, "magnetic_order": "none"}, "notes_on_the_results": {"notes": ["Charges from +3 to −1 were calculated, in a supercell of 136 atoms whose images lie 10.2 Å apart. There, at one mean-value k-point, away from Γ, VASP relaxed ten defect structures with PBEsol, and then, with r²SCAN+rVV10, the best at each charge that the defect held. A relaxation stops, often at its first step in the second functional, once it is predicted to gain under 4 meV more in the first or 8 meV in the second, and that gain is counted. One that runs out of steps may have up to 50 meV left. The size correction (after Kumagai and Oba) uses a static permittivity of 3.4 to 3.9 by axis. Of the nine sites that H has, only three were calculated.", "Aligned by the mean electrostatic potential, HSE06's valence-band top lies 0.68 eV below r²SCAN+rVV10's, and its conduction-band bottom 0.36 eV above r²SCAN+rVV10's, whose gap is 2.54 eV with the supercell's settings. These values leave out spin–orbit coupling, which narrows the ground state's gap by 0.05 eV. Unless it is said below, a deep level stays put while those edges move, so its depth changes by that edge's shift.", "At a charge of +1, its nearest C (at first 1.10 Å away) moves about 0.4 Å outwards. At a charge of 0, with one unpaired electron and 66% of the atoms' spin on one C, its nearest C (at first 1.10 Å away) moves about 0.1 Å outwards. At a charge of −1, its nearest C (at first 1.10 Å away) moves about 0.15 Å inwards.", "By these energies the crystal can't form from H₂, I₂ and O₂ at 1000 K and 1 bar (−0.71 eV for H, −1.06 eV for I and −1.10 eV for O), so, of the growths that its competing phases allow, the one that needs the least of those gases is taken, whether or not it is the best. These energies put the crystal 147 meV per atom above its competing phases of other formulas, so it is taken as level with them, which narrows the chemical potentials' range or fixes them.", "Where a closed shell's last filled and first empty orbitals lay close in energy and were at least partly localised, our DFT code relaxed it in r²SCAN+rVV10 both without spin and as a triplet. For the charge of +1, where they lay 0.14 eV apart, the triplet puts a hole into the valence band, and so isn't counted as a state of the defect; its total energy is 0.12 eV higher than the closed shell's. With the true, wider gap the defect might hold such a triplet, so the spin at +1 is unsure in r²SCAN+rVV10. For the charge of −1, where they lay 0.54 eV apart, the triplet puts an electron into the conduction band, and so isn't counted as a state of the defect; its total energy is 0.44 eV higher than the closed shell's. No state with opposed spins and no net moment was sought.", "At a charge of −1 the defect can capture a hole from the valence-band top, which frees 3.24 eV. The atoms then move, by 2.0 amu^½ Å in mass-weighted distance, and give 0.86 eV to phonons, so the emission peaks at 2.38 eV. Of that relaxation, 0.06 eV is the correction for the cell's size, mostly for the ions' polarisation beyond it. The motion and its forces are only those within the cell. By the forces that set off that motion, the phonons' mean energy is 116 meV, and so the Huang–Rhys factor is 7.4. That makes the band 0.74 eV wide at half its height in the cold, and 0.75 eV at 300 K. The two states' parabolas cross 1.7 eV up, which is the classical barrier to capture without light. Any error in HSE06's gap passes into these energies. Stiff modes rule the phonons' mean energy, so the Huang–Rhys factor is a lower bound. In our tests in GaN, this method's emission peaks were 0.15 to 0.9 eV too low.", "It didn't settle on every site, so a lower one may have been missed.", "This method gives each carrier all of its band edge's move from r²SCAN to HSE06, or none of it, though a carrier may really take a part. Carriers that several atoms near the defect share are given none, which may leave the calculated state too low at a charge of +1. So the energy at a charge of +1 turns on that, and isn't settled. That leaves the list of stable charges and the level (+1/0) unsettled.", "These numbers aren't settled, and are only for information. The charges that came out stable are +1, 0 and −1. With the Fermi level at the valence-band top, the formation energy came out at 1.38 eV at a charge of +1. Counted from the valence-band top, the runs put the level (+1/0) at 0.16 eV.", "No growth is in equilibrium with so unstable a crystal. Its own atoms' chemical potentials are on average 0.15 eV higher than those that are used, and one element's may be many times that, which would shift the formation energies, but not the levels.", "The level (0/−1) lies inside r²SCAN's own conduction band, and would leave the gap if it moved with that edge to HSE06's. By this method, the last electron at a charge of −1 is bound hardly more deeply, if at all, than one that traps itself in the perfect crystal, which gains 0.48 eV with its self-interaction avoided. So it may belong or pass to the host, and that charge may not be stable. HSE06 often makes so wide a gap too narrow, by a few tenths of an eV or, in the widest, by over 2 eV, so levels may lie further from one edge or both than is given, and one just inside the true gap may be missed. The edges' error also passes into the formation energies of charged states, and of those with a shallow or localised carrier."], "on_the_method": {"known_error": "This sort of defect wasn't checked systematically, but donors' levels deeper than 0.1 eV were 0.4 eV from measured ones on average, and anion vacancies' 0.6 eV; formation energies were 0.5 eV off for Schottky and Frenkel pairs, nearly all in halides, and a like calculation of neutral oxygen vacancies was 0.8 eV off."}}, "run_times": {"this_property": ["Our DFT code, r²SCAN single point, 2 runs (68 atoms): 10 s (20 k-points) and 17 s (60 k-points) on 16 vCPUs (AMD EPYC).", "Our DFT code, r²SCAN single point with band energies, 4 runs (68 atoms): from 12 s (20 k-points, bands at 10 k-points) to 24 s (20 k-points, bands at 31 k-points) on 16 vCPUs, summing to 70 s.", "Our DFT code, HSE06 single point with band energies (68 atoms, 20 k-points, bands at 1 k-point): 4.9 min on 32 vCPUs (Intel Xeon).", "Our DFT code, r²SCAN DFPT Γ-point phonons, permittivity and Born charges with their ground state (68 atoms, 24 k-points, further k-points of its own for the field's response): 6.0 min on 16 vCPUs (Intel Xeon).", "pydefect, finite-size charge corrections, 10 runs: 2 to 3 s each on 4 vCPUs, summing to 25 s.", "Our DFT code, r²SCAN+rVV10 relaxation of a supercell's atoms, to compare its spins, 4 runs (135 atoms, 1 k-point): from 2.5 min (4 steps) to 17 min (spin-polarised, 12 steps) on 4 vCPUs (Intel Xeon), summing to 40 min.", "Its runs, timed or not, include those on the perfect crystal, and any on an element, but not those behind its hull of competing phases."]}}